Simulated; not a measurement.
{"formula": "MoB", "space_group": "I4_1/amd", "property": "dilute substitutional solute", "of": {"solute": "Mg", "on_the_site_of": "Mo"}, "method": {"name": "r²SCAN supercell, relaxed in a fixed cell and corrected for its strain", "program": "dft", "known_error": "In pure non-magnetic metals, plain r²SCAN missed 22 measured heats of solution by 0.13 eV on average and up to 0.5, 32 changes of volume by 0.6 Å³ and up to 3.8, with transition metals' the worst, and 18 bindings with a vacancy by 0.07 eV and up to 0.2, and all three heats at saturation were 0.3 to 0.7 eV too high; no compound was checked."}, "notes": ["One atom of Mg took the place of one of Mo in a supercell of 72 atoms that repeats every 9.3 Å, and the atoms were relaxed in the fixed cell.", "No site between the atoms was calculated. Each relaxation kept its starting symmetry, so a lower form with less would have been missed. Zero-point motion and the entropy of vibrations are left out."], "values": {"replaces": "Mo", "heat_of_solution_from_its_element_eV": 0.37, "chemical_potential_of_the_replaced_atom_for_that_heat_from_its_element_eV": -0.75, "heat_of_solution_at_saturation_eV": 0.42, "change_of_volume_Å3_per_solute_atom": 0.7}, "structure": {"origin_choice": 2, "cell": {"a": 3.115, "c": 16.963}, "sites": [["Mo", "8e", 0, 0.25, 0.0718], ["B", "8e", 0, 0.25, 0.2196]], "relaxed_in": "r²SCAN", "starting_structure": "a measured one from the Crystallography Open Database"}, "ground_state": {"method": "r²SCAN", "program": "dft", "energy_above_hull_meV_per_atom": 0, "magnetic_order": "none"}, "notes_on_the_results": {"notes": ["Its heat of solution on Mo is 0.37 eV, counted from hcp Mg (space group P6_3/mmc). That is for the growth of the host that favours the solute most, with a chemical potential, counted from the element at 0 K, of −0.75 eV for Mo, in equilibrium with solid MoB₂ from the Materials Project. At saturation the heat on Mo is 0.42 eV, with chemical potentials, counted from the elements at 0 K, of 0.00 eV for Mg and −0.70 eV for Mo, in equilibrium with elemental Mg and solid MgMoB₄ from OQMD. That heat depends on how stable solid MgMoB₄ really is, for which only a predicted structure was used. The higher that is, the less dissolves there. The other elements' sites weren't calculated, and may be cheaper.", "Relaxing moves the nearest atoms: 7 B by under 0.01 Å on average. By the cell's stress and the host's bulk modulus, each atom of Mg would swell the crystal by 0.7 Å³, or 6% of a mean atom's volume. No moment was put on the solute."]}, "run_times": {"this_property": ["Choice of a supercell: 3 s on 16 vCPUs (AMD EPYC).", "r²SCAN single point, 5 runs: from 25 s (8 atoms, 1,800 k-points) to 2.6 min (72 atoms, 200 k-points) on 16 vCPUs (AMD EPYC), summing to 4.9 min.", "r²SCAN relaxation in a fixed cell, 2 runs (72 atoms, 3×3×3 k-mesh): 37 s (4 steps) and 48 s (5 steps) on 16 vCPUs (AMD EPYC).", "Together these used 1.7 vCPU-hours.", "Its runs, timed or not, include those on the perfect crystal, but not any shared ones behind its elements' energies and its competing phases."]}}